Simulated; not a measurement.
{"series": "a molecule that passivates one dangling bond and frees an H atom (at H100, a dangling bond on In, backed by two As and two O) in a stack of Al₂O₃ on In-terminated InAs(001), by the molecule", "what_changes": "the molecule", "about": "These values are gathered from the members' own records, and the series may have further members that aren't given here. A pair of members is compared in the methods that have both. The methods disagree on it if two put it in opposite orders, each by more than any stated margin, and it's otherwise too close to tell if one is within that margin. Signs are counted likewise. A percentage is null where the mean size is within the margin. Agreement between methods doesn't show that they're right.", "quantities": [{"quantity": "the barrier from the start, in eV", "methods_and_checks": ["Plane-wave PAW DFT, with waves that fade out about a cutoff of 510 eV and end at 561, the one k-point (¼, ¼, ¼) and 0.01 eV of Gaussian smearing. A learned potential proposed each route, and r²SCAN and HSE06 each relaxed its ends and its elastic band, unless a member's note says otherwise. The other hybrids are single points on HSE06's path, and the other functionals on r²SCAN's. Each member has its own lowest route, so the partner atoms can differ, as well as what the series changes. A route has a start and an end. Each is this route's own local minimum, with the reactants or the products side by side, and their lowest form can lie well under it. A site alone was relaxed once from the clean stack's structure, with no search for lower forms. Against 10 measured activation energies of H₂'s reaction with dangling bonds and of the H's loss, with zero-point terms, HSE06 was 0.35 eV off on average (16% of their size). That missed our marks, but beat predicting no change between like cases. The others' mean misses were: HISS 0.36 eV (17%), r²SCAN 0.39 eV (18%). At the Si and Ge of a channel, its barriers counted from H₂ in the gas were on average 0.33 eV too low (21%), and its energies to free an H atom 0.48 eV too high (18%). Some of the measured barriers count from H₂ dissolved in the oxide, which could move that first error by 0.1 eV (6%) either way. Those are all in Si, SiGe, SiC or SiO₂, and no other material's, passivant's or step's energy was checked."], "members": [{"member": "HF", "note": "In r²SCAN the H that is given off ends bonded to As77, and not as a free atom. In r²SCAN the program warned that an end may lie above its minimum, which would make the barrier from it too low. In r²SCAN an atom over 5 Å away moves by over 0.4 Å between the ends, so the energies may include a change in the stack itself. In r²SCAN the path dips at least 0.15 eV under its start on that side of the top, so the barrier from that dip is higher. The hybrids' values are single points on r²SCAN's path. In r²SCAN another route's start, with the reactants placed otherwise, lies 0.15 eV under this one's, so the barrier from there is that much higher. In HSE06, HISS, LC-ωPBE, r²SCAN, r²SCAN+rVV10 and RPBE throughout the step a carrier stays in the stack's own bands, or on atoms further from the site, so the reacting atoms have another charge than the cell's, and the energies have no correction.", "HSE06": 0.41, "HISS": 0.49, "LC-ωPBE": 0.47, "r²SCAN": 0.3, "r²SCAN+rVV10": 0.3, "RPBE": 0.24}, {"member": "H₂", "note": "In r²SCAN the H that is given off ends bonded to As76, and not as a free atom. In r²SCAN an atom over 5 Å away moves by over 0.4 Å between the ends, so the energies may include a change in the stack itself. The hybrids' values are single points on r²SCAN's path. In HSE06, HISS, LC-ωPBE, r²SCAN, r²SCAN+rVV10 and RPBE throughout the step a carrier stays in the stack's own bands, or on atoms further from the site, so the reacting atoms have another charge than the cell's, and the energies have no correction.", "HSE06": 1.81, "HISS": 1.7, "LC-ωPBE": 1.54, "r²SCAN": 1.81, "r²SCAN+rVV10": 1.85, "RPBE": 2.15}], "agreement": {"margin": 0.05, "all methods": {"on_each_member's_sign": {"agree": 2, "disagree": 0}, "on_each_pair's_order": {"agree": 1, "disagree": 0}}, "HISS against HSE06": {"on_each_member's_sign": {"agree": 2, "disagree": 0}, "on_each_pair's_order": {"agree": 1, "disagree": 0}, "mean_difference": -0.015, "mean_absolute_difference_as_percent_of_the_mean_size": 8.6, "mean_absolute_difference_in_changes_between_members_as_percent_of_their_mean_size": 13.6}, "LC-ωPBE against HSE06": {"on_each_member's_sign": {"agree": 2, "disagree": 0}, "on_each_pair's_order": {"agree": 1, "disagree": 0}, "mean_difference": -0.105, "mean_absolute_difference_as_percent_of_the_mean_size": 14.9, "mean_absolute_difference_in_changes_between_members_as_percent_of_their_mean_size": 23.6}, "r²SCAN against HSE06": {"on_each_member's_sign": {"agree": 2, "disagree": 0}, "on_each_pair's_order": {"agree": 1, "disagree": 0}, "mean_difference": -0.055, "mean_absolute_difference_as_percent_of_the_mean_size": 5.0, "mean_absolute_difference_in_changes_between_members_as_percent_of_their_mean_size": 7.9}, "r²SCAN+rVV10 against HSE06": {"on_each_member's_sign": {"agree": 2, "disagree": 0}, "on_each_pair's_order": {"agree": 1, "disagree": 0}, "mean_difference": -0.035, "mean_absolute_difference_as_percent_of_the_mean_size": 6.8, "mean_absolute_difference_in_changes_between_members_as_percent_of_their_mean_size": 10.7}, "RPBE against HSE06": {"on_each_member's_sign": {"agree": 2, "disagree": 0}, "on_each_pair's_order": {"agree": 1, "disagree": 0}, "mean_difference": 0.085, "mean_absolute_difference_as_percent_of_the_mean_size": 23.0, "mean_absolute_difference_in_changes_between_members_as_percent_of_their_mean_size": 36.4}}}, {"quantity": "the reverse barrier, in eV", "methods_and_checks": ["Plane-wave PAW DFT, with waves that fade out about a cutoff of 510 eV and end at 561, the one k-point (¼, ¼, ¼) and 0.01 eV of Gaussian smearing. A learned potential proposed each route, and r²SCAN and HSE06 each relaxed its ends and its elastic band, unless a member's note says otherwise. The other hybrids are single points on HSE06's path, and the other functionals on r²SCAN's. Each member has its own lowest route, so the partner atoms can differ, as well as what the series changes. A route has a start and an end. Each is this route's own local minimum, with the reactants or the products side by side, and their lowest form can lie well under it. A site alone was relaxed once from the clean stack's structure, with no search for lower forms. Against 10 measured activation energies of H₂'s reaction with dangling bonds and of the H's loss, with zero-point terms, HSE06 was 0.35 eV off on average (16% of their size). That missed our marks, but beat predicting no change between like cases. The others' mean misses were: HISS 0.36 eV (17%), r²SCAN 0.39 eV (18%). At the Si and Ge of a channel, its barriers counted from H₂ in the gas were on average 0.33 eV too low (21%), and its energies to free an H atom 0.48 eV too high (18%). Some of the measured barriers count from H₂ dissolved in the oxide, which could move that first error by 0.1 eV (6%) either way. Those are all in Si, SiGe, SiC or SiO₂, and no other material's, passivant's or step's energy was checked."], "members": [{"member": "HF", "note": "In r²SCAN the H that is given off ends bonded to As77, and not as a free atom. In r²SCAN the program warned that an end may lie above its minimum, which would make the barrier from it too low. In r²SCAN an atom over 5 Å away moves by over 0.4 Å between the ends, so the energies may include a change in the stack itself. In r²SCAN the path dips at least 0.15 eV under its start on that side of the top, so the barrier from that dip is higher. The hybrids' values are single points on r²SCAN's path. In r²SCAN another route's start, with the reactants placed otherwise, lies 0.15 eV under this one's, so the barrier from there is that much higher. In HSE06, HISS, LC-ωPBE, r²SCAN, r²SCAN+rVV10 and RPBE throughout the step a carrier stays in the stack's own bands, or on atoms further from the site, so the reacting atoms have another charge than the cell's, and the energies have no correction.", "HSE06": 0.32, "HISS": 0.41, "LC-ωPBE": 0.48, "r²SCAN": 0.34, "r²SCAN+rVV10": 0.33, "RPBE": 0.3}, {"member": "H₂", "note": "In r²SCAN the H that is given off ends bonded to As76, and not as a free atom. In r²SCAN an atom over 5 Å away moves by over 0.4 Å between the ends, so the energies may include a change in the stack itself. The hybrids' values are single points on r²SCAN's path. In HSE06, HISS, LC-ωPBE, r²SCAN, r²SCAN+rVV10 and RPBE throughout the step a carrier stays in the stack's own bands, or on atoms further from the site, so the reacting atoms have another charge than the cell's, and the energies have no correction.", "HSE06": 0.82, "HISS": 1.0, "LC-ωPBE": 1.38, "r²SCAN": 0.75, "r²SCAN+rVV10": 0.73, "RPBE": 0.55}, {"member": "H₂O", "note": "In HSE06 and r²SCAN the H that is given off ends bonded to In72, and not as a free atom. In HSE06 the end lies under 0.03 eV below the top, and so is hardly a minimum. In HSE06 and r²SCAN the path from the end has to climb at least 0.44 eV out of a well past the top, which is more than its barrier. So no rate is given that way. In HSE06 and r²SCAN the path passes a well of at least 0.44 eV, so it is more than one step, and only one of its tops was climbed. The two paths differ in whether O186–Al255 changes, so some of the functionals' spread may come from that.", "HSE06": 0.02, "HISS": 0.04, "LC-ωPBE": 0.07, "r²SCAN": 0.04, "r²SCAN+rVV10": 0.04, "RPBE": 0.0}, {"member": "NH₃", "note": "In HSE06 the H that is given off ends bonded to As77, and not as a free atom. In HSE06 and r²SCAN the program warned that an end may lie above its minimum, which would make the barrier from it too low. In HSE06 and r²SCAN an atom over 5 Å away moves by over 0.4 Å between the ends, so the energies may include a change in the stack itself. In HSE06 the path dips at least 0.07 eV under its start on that side of the top, so the barrier from that dip is higher. In r²SCAN the H that is given off ends bonded to As77 and In87, and not as a free atom. In r²SCAN another route's start, with the reactants placed otherwise, lies 0.27 eV under this one's, so the barrier from there is that much higher. The two paths differ in whether O186–Al255 and In87–H260 change, so some of the functionals' spread may come from that.", "HSE06": 1.0, "HISS": 1.15, "LC-ωPBE": 1.32, "r²SCAN": 0.97, "r²SCAN+rVV10": 0.97, "RPBE": 0.83}], "agreement": {"margin": 0.05, "all methods": {"on_each_member's_sign": {"agree": 3, "disagree": 0, "too_close_to_tell": 1}, "on_each_pair's_order": {"agree": 5, "disagree": 1}}, "HISS against HSE06": {"on_each_member's_sign": {"agree": 3, "disagree": 0, "too_close_to_tell": 1}, "on_each_pair's_order": {"agree": 6, "disagree": 0}, "mean_difference": 0.11, "mean_absolute_difference_as_percent_of_the_mean_size": 20.4, "mean_absolute_difference_in_changes_between_members_as_percent_of_their_mean_size": 15.7}, "LC-ωPBE against HSE06": {"on_each_member's_sign": {"agree": 3, "disagree": 0, "too_close_to_tell": 1}, "on_each_pair's_order": {"agree": 5, "disagree": 1}, "mean_difference": 0.273, "mean_absolute_difference_as_percent_of_the_mean_size": 50.5, "mean_absolute_difference_in_changes_between_members_as_percent_of_their_mean_size": 49.1}, "r²SCAN against HSE06": {"on_each_member's_sign": {"agree": 3, "disagree": 0, "too_close_to_tell": 1}, "on_each_pair's_order": {"agree": 6, "disagree": 0}, "mean_difference": -0.015, "mean_absolute_difference_as_percent_of_the_mean_size": 6.5, "mean_absolute_difference_in_changes_between_members_as_percent_of_their_mean_size": 9.3}, "r²SCAN+rVV10 against HSE06": {"on_each_member's_sign": {"agree": 3, "disagree": 0, "too_close_to_tell": 1}, "on_each_pair's_order": {"agree": 6, "disagree": 0}, "mean_difference": -0.0225, "mean_absolute_difference_as_percent_of_the_mean_size": 6.9, "mean_absolute_difference_in_changes_between_members_as_percent_of_their_mean_size": 10.8}, "RPBE against HSE06": {"on_each_member's_sign": {"agree": 3, "disagree": 0, "too_close_to_tell": 1}, "on_each_pair's_order": {"agree": 6, "disagree": 0}, "mean_difference": -0.12, "mean_absolute_difference_as_percent_of_the_mean_size": 22.2, "mean_absolute_difference_in_changes_between_members_as_percent_of_their_mean_size": 26.2}}}, {"quantity": "the reaction energy, in eV", "methods_and_checks": ["Plane-wave PAW DFT, with waves that fade out about a cutoff of 510 eV and end at 561, the one k-point (¼, ¼, ¼) and 0.01 eV of Gaussian smearing. A learned potential proposed each route, and r²SCAN and HSE06 each relaxed its ends and its elastic band, unless a member's note says otherwise. The other hybrids are single points on HSE06's path, and the other functionals on r²SCAN's. Each member has its own lowest route, so the partner atoms can differ, as well as what the series changes. A route has a start and an end. Each is this route's own local minimum, with the reactants or the products side by side, and their lowest form can lie well under it. A site alone was relaxed once from the clean stack's structure, with no search for lower forms. Against 10 measured activation energies of H₂'s reaction with dangling bonds and of the H's loss, with zero-point terms, HSE06 was 0.35 eV off on average (16% of their size). That missed our marks, but beat predicting no change between like cases. The others' mean misses were: HISS 0.36 eV (17%), r²SCAN 0.39 eV (18%). At the Si and Ge of a channel, its barriers counted from H₂ in the gas were on average 0.33 eV too low (21%), and its energies to free an H atom 0.48 eV too high (18%). Some of the measured barriers count from H₂ dissolved in the oxide, which could move that first error by 0.1 eV (6%) either way. Those are all in Si, SiGe, SiC or SiO₂, and no other material's, passivant's or step's energy was checked."], "members": [{"member": "HF", "note": "In r²SCAN the H that is given off ends bonded to As77, and not as a free atom. In r²SCAN the program warned that an end may lie above its minimum, which would make the barrier from it too low. In r²SCAN an atom over 5 Å away moves by over 0.4 Å between the ends, so the energies may include a change in the stack itself. In r²SCAN the path dips at least 0.15 eV under its start on that side of the top, so the barrier from that dip is higher. The hybrids' values are single points on r²SCAN's path. In r²SCAN another route's start, with the reactants placed otherwise, lies 0.15 eV under this one's, so the barrier from there is that much higher. In HSE06, HISS, LC-ωPBE, r²SCAN, r²SCAN+rVV10 and RPBE throughout the step a carrier stays in the stack's own bands, or on atoms further from the site, so the reacting atoms have another charge than the cell's, and the energies have no correction.", "HSE06": 0.09, "HISS": 0.07, "LC-ωPBE": -0.01, "r²SCAN": -0.04, "r²SCAN+rVV10": -0.03, "RPBE": -0.06}, {"member": "H₂", "note": "In r²SCAN the H that is given off ends bonded to As76, and not as a free atom. In r²SCAN an atom over 5 Å away moves by over 0.4 Å between the ends, so the energies may include a change in the stack itself. The hybrids' values are single points on r²SCAN's path. In HSE06, HISS, LC-ωPBE, r²SCAN, r²SCAN+rVV10 and RPBE throughout the step a carrier stays in the stack's own bands, or on atoms further from the site, so the reacting atoms have another charge than the cell's, and the energies have no correction.", "HSE06": 0.99, "HISS": 0.7, "LC-ωPBE": 0.16, "r²SCAN": 1.06, "r²SCAN+rVV10": 1.12, "RPBE": 1.6}], "agreement": {"margin": 0.05, "all methods": {"on_each_member's_sign": {"agree": 1, "disagree": 1}, "on_each_pair's_order": {"agree": 1, "disagree": 0}}, "HISS against HSE06": {"on_each_member's_sign": {"agree": 2, "disagree": 0}, "on_each_pair's_order": {"agree": 1, "disagree": 0}, "mean_difference": -0.155, "mean_absolute_difference_as_percent_of_the_mean_size": 28.7, "mean_absolute_difference_in_changes_between_members_as_percent_of_their_mean_size": 30.0}, "LC-ωPBE against HSE06": {"on_each_member's_sign": {"agree": 1, "disagree": 0, "too_close_to_tell": 1}, "on_each_pair's_order": {"agree": 1, "disagree": 0}, "mean_difference": -0.465, "mean_absolute_difference_as_percent_of_the_mean_size": 86.1, "mean_absolute_difference_in_changes_between_members_as_percent_of_their_mean_size": 81.1}, "r²SCAN against HSE06": {"on_each_member's_sign": {"agree": 1, "disagree": 0, "too_close_to_tell": 1}, "on_each_pair's_order": {"agree": 1, "disagree": 0}, "mean_difference": -0.03, "mean_absolute_difference_as_percent_of_the_mean_size": 18.5, "mean_absolute_difference_in_changes_between_members_as_percent_of_their_mean_size": 22.2}, "r²SCAN+rVV10 against HSE06": {"on_each_member's_sign": {"agree": 1, "disagree": 0, "too_close_to_tell": 1}, "on_each_pair's_order": {"agree": 1, "disagree": 0}, "mean_difference": 0.005, "mean_absolute_difference_as_percent_of_the_mean_size": 23.1, "mean_absolute_difference_in_changes_between_members_as_percent_of_their_mean_size": 27.8}, "RPBE against HSE06": {"on_each_member's_sign": {"agree": 1, "disagree": 1}, "on_each_pair's_order": {"agree": 1, "disagree": 0}, "mean_difference": 0.23, "mean_absolute_difference_as_percent_of_the_mean_size": 70.4, "mean_absolute_difference_in_changes_between_members_as_percent_of_their_mean_size": 84.4}}}]}